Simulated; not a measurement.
{"formula": "V2MnCoIr2Ga2", "space_group": "P-4m2", "property": "Bader charges", "method": {"name": "r²SCAN, with Bader's analysis of the density", "program": "our DFT code", "known_error": "In our tests on over 100 crystals, our DFT code's and VASP's mean charges of an element differed by 0.01 e in the median, and by about 0.3 e at most, in perchlorates, where our DFT code's match a calculation with all the electrons."}, "notes": ["A Bader charge is not an oxidation state: in a salt it's usually smaller, and in an alloy it also counts how the atoms share the space.", "Our own script averages the atoms' charges, and gives any maximum of the density on a bond between two like atoms of a non-metal or metalloid to those atoms.", "Electrons between the atoms, as in an electride, count as an atom's unless the density has a maximum there.", "The values leave out spin–orbit coupling.", "The remaining notes are on the crystal's structure and ground state.", "r²SCAN puts the magnetic metals Cr, Fe and Co too low in energy beside many of their compounds, so one that has been made can seem unstable, most of all where that element is among its competing phases.", "r²SCAN can give a metal moments that are too large, or that the real one lacks, and can choose the wrong order."], "values": {"mean_charges_e": {"V": 1.12, "Mn": 0.35, "Co": -0.08, "Ir": -1.62, "Ga": 0.36}, "mean_basin_volumes_Å3": {"V": 9.6, "Mn": 11.4, "Co": 12.0, "Ir": 20.4, "Ga": 11.6}}, "structure": {"cell": {"a": 4.208, "c": 6.021}, "sites": [["V", "2g", 0, 0.5, 0.2472], ["Mn", "1a", 0, 0, 0], ["Co", "1c", 0.5, 0.5, 0.5], ["Ir", "1b", 0.5, 0.5, 0], ["Ir", "1d", 0, 0, 0.5], ["Ga", "2g", 0, 0.5, 0.7403]], "relaxed_in": "r²SCAN", "starting_structure": "a calculated one from the Open Quantum Materials Database"}, "ground_state": {"method": "r²SCAN", "program": "our DFT code", "energy_above_hull_meV_per_atom": 24, "magnetic_order": "ferrimagnetic"}, "run_times": {"this_property": ["Our DFT code, r²SCAN single point with Bader charges (8 atoms, 810 k-points, spin-polarised): 2.3 min on 4 vCPUs (AMD EPYC)."]}}